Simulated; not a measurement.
{"formula": "Sr4PS2Cl", "space_group": "I4/mmm", "property": "effective masses", "method": {"name": "r²SCAN+rVV10 without spin–orbit coupling or phonons, as the bare bands' conductivity masses, averaged over each edge's carriers at 300 K", "program": "The DFT code and BoltzTraP2 26.3.1", "known_error": "In our tests against HSE06 with spin–orbit coupling, r²SCAN's mean masses were 8% off for the electrons of 12 semiconductors and 13% off for the holes of nine, which were mostly too light."}, "notes": ["A carrier's mass is the harmonic mean over directions.", "The distance to the next band is the least at one k-point, among the states within 0.1 eV of the edge.", "Spin–orbit coupling splits a degenerate valence top, and can make the holes' density-of-states mass lighter.", "Coordinates of k are in the reciprocal axes of the conventional cell.", "The remaining notes are on the crystal's structure and ground state.", "The gap in r²SCAN+rVV10 is typically 20 to 30% too narrow, by our tests."], "structure": {"cell": {"a": 6.051, "c": 12.24}, "sites": [["Sr", "4c", 0, 0.5, 0], ["Sr", "4e", 0, 0, 0.2386], ["P", "2a", 0, 0, 0], ["S", "4d", 0, 0.5, 0.25], ["Cl", "2b", 0, 0, 0.5]], "relaxed_in": "r²SCAN+rVV10", "starting_structure": "a calculated one from the Alexandria database"}, "values": {"electron_mass_mₑ": 0.41, "electron_masses_by_direction_mₑ": {"in the ab plane": 0.37, "along c": 0.53}, "electron_density_of_states_mass_mₑ": 0.7, "effective_density_of_conduction_states_at_300_K_per_cm3": 1.5e+19, "conduction_bottom_at": "Γ", "distance_to_the_next_conduction_band_eV": 0.0, "hole_mass_mₑ": 0.65, "hole_masses_by_direction_mₑ": {"in the ab plane": 0.52, "along c": 1.4}, "hole_density_of_states_mass_mₑ": 1.1, "effective_density_of_valence_states_at_300_K_per_cm3": 2.9e+19, "valence_top_at": "zone-boundary point k = (0, 0, 1)", "distance_to_the_next_valence_band_eV": 0.0}, "ground_state": {"method": "r²SCAN+rVV10", "program": "dft", "energy_above_hull_meV_per_atom": 9, "magnetic_order": "none"}, "notes_on_the_results": {"notes": ["Two bands meet at the valence top, to within 5 meV."]}, "run_times": {"this_property": ["r²SCAN+rVV10 single point with band energies (8 atoms, 75 k-points, bands at 30 k-points): 10 s on 4 vCPUs (Intel Xeon).", "r²SCAN+rVV10 single point with band energies, 5 runs (8 atoms, 75 k-points): from 5 s (bands at 192 k-points) to 14 s (bands at 320 k-points) on 16 vCPUs (Intel Xeon), summing to 45 s.", "BoltzTraP2, band interpolation and Boltzmann transport (8 atoms, 6 bands, 486 irreducible k-points): 13 s on 4 vCPUs (AMD EPYC).", "Together these used 14 vCPU-minutes."]}}